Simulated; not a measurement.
{"formula": "La3Au3Sb4", "space_group": "I-43d", "property": "piezoelectric response", "method": {"name": "r²SCAN+rVV10, from the Berry phases and stresses of strained cells, the Born charges and the vibrations at Γ, at 0 K, with the response to a field in r²SCAN", "program": "dft", "known_error": "In our tests of r²SCAN on three crystals like wurtzite, d₃₃ was 2 to 20% from the measured one, and a soft crystal's coefficients, or those whose electrons' and atoms' parts largely cancel, can be much further off."}, "notes": ["The coefficients are the independent ones of one domain, in Voigt's notation, with x along a and y in the plane of a and b. e is for a held strain, and d for a free crystal.", "The values leave out spin–orbit coupling.", "The remaining notes are on the crystal's structure and ground state.", "Without spin–orbit coupling, a narrow gap in r²SCAN+rVV10 of a compound of Sb, Te, Hg or Tl can be too wide as well as too narrow.", "With spin–orbit coupling a gap in r²SCAN+rVV10 is usually too narrow, so it needn't be nearer the real one than the gap without."], "caution": "The crystal's structure or ground state is in some doubt; see the notes after the results.", "values": {"largest_longitudinal_e_C_per_m2": 0.51, "largest_longitudinal_d_pC_per_N": 5.8, "largest_shear_d_pC_per_N": 10.1, "size_of_hydrostatic_d_pC_per_N": 0.0, "largest_longitudinal_g_mV_m_per_N": 23.2, "largest_thickness_coupling_k2_percent": 0.8, "largest_shear_thickness_coupling_k2_percent": 1.8, "largest_clamped_film_e31f_C_per_m2": 0.49, "largest_harvesting_figure_GPa": 1.0, "e_C_per_m2": {"e14": -0.45}, "d_pC_per_N": {"d14": -10.1}, "elastic_constants_GPa": {"C11": 136, "C12": 55.0, "C44": 44.1}}, "structure": {"cell": {"a": 10.158}, "sites": [["La", "12a", 0.375, 0, 0.25], ["Au", "12b", 0.875, 0, 0.25], ["Sb", "16c", 0.0846, 0.0846, 0.0846]], "relaxed_in": "r²SCAN+rVV10", "starting_structure": "a calculated one from the Materials Project"}, "ground_state": {"method": "r²SCAN+rVV10", "program": "dft", "energy_above_hull_meV_per_atom": 0, "magnetic_order": "none"}, "notes_on_the_results": {"notes": ["The longitudinal e is largest in size along [111], at −0.51 C/m². Of that, −0.08 comes from the electrons with the atoms held, and −0.43 from the atoms' shifts, to which the vibration at 129 cm⁻¹ (53% La and 43% Sb, by kinetic energy) gives −0.36.", "A plate's most nearly longitudinal thickness vibration has a coupling k² of up to 0.8%, with the plate's normal along [111]. Along it, the static permittivity with the cell held is 27.9, and the stiffness against stretching is 141 GPa. A shear thickness vibration's k² is up to 1.8%, with the normal along [110]. Its motion is along (x, y, z) = (0.00, 0.00, 1.00), with an e of 0.45 C/m² in size and a stiffness at zero field of 44.1 GPa. The static permittivity along that normal is 27.9.", "In a film that its substrate holds in the plane, the transverse coefficient e₃₁,f, which is the charge on its faces for a stretch in the plane, is up to 0.49 C/m² in size, with the film's normal along (x, y, z) = (0.44, 0.44, 0.78). With that normal, e₃₁,f is +0.49 C/m² for a stretch along (x, y, z) = (0.71, −0.71, 0.00), against +0.22 for one across that. Of the +0.49, +0.08 comes from the electrons with the atoms held, and +0.41 from the atoms' shifts, to which the vibration at 129 cm⁻¹ (53% La and 43% Sb, by kinetic energy) gives +0.35. The harvesting figure e₃₁,f²/ε is up to 1.0 GPa, with the normal along (x, y, z) = (0.44, 0.44, 0.78), where the film's relative permittivity is 28.2.", "In size, the largest longitudinal d is 5.8 pC/N, along [111]. The largest voltage coefficient g of a plate with electrodes on its faces, which is d over the free crystal's permittivity, both along its normal, is 23.2 mV m/N, along [111]. The largest shear coefficient of any cut is 10.1 pC/N in size, with the field along [001], and the shear in the plane normal to the field. The crystal isn't polar, so an equal pressure on all sides gives no polarisation.", "The remaining notes are on the crystal's structure and ground state.", "The ground state's band edges weren't searched for again with spin–orbit coupling, so its gap with that may be too wide."]}, "run_times": {"this_property": ["r²SCAN+rVV10 finite-difference Γ-point phonons with their ground state (20 atoms, 4×4×4 k-mesh): 3.5 min on 16 vCPUs (AMD EPYC).", "r²SCAN DFPT permittivity and Born charges with their ground state (20 atoms, 4×4×4 k-mesh, further k-points of its own for the field's response): 2.8 min on 16 vCPUs (AMD EPYC).", "r²SCAN+rVV10 single point with Berry-phase polarisation, 3 runs (20 atoms, 6×6×6 k-mesh): 2.4 to 3.9 min each on 16 vCPUs (AMD EPYC), summing to 10 min.", "Together these used 4.4 vCPU-hours."]}}